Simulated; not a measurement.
{"formula": "Hf7ZrO16", "space_group": "P1", "property": "point defect", "of": {"defect": "Hf on Zr's site"}, "method": {"name": "HSE06 supercell at one k-point, with the atoms held where r²SCAN left them after a search in PBEsol, and corrected for its size", "program": "VASP 6.6.1, with our DFT code for the band gap and the permittivities, and pydefect 0.10.1 for the correction", "known_error": "This sort of defect wasn't checked systematically, but donors' levels deeper than 0.1 eV were 0.3 eV from measured ones on average, and anion vacancies' 0.5 eV."}, "notes": ["Charges from +2 to −2 were calculated, in a supercell of 96 atoms whose images lie 10.1 Å apart. There, at one mean-value k-point, away from Γ, VASP relaxed 15 defect structures with PBEsol, and then, with r²SCAN, the best at each charge that the defect held. A relaxation stops, often at its first step in the second functional, once it is predicted to gain under 4 meV more in the first or 8 meV in the second, and that gain is counted. One that runs out of steps may have up to 50 meV left. The size correction (after Kumagai and Oba) uses a static permittivity of 20 to 24 by axis.", "Where Hf has a partly filled d or f shell, its levels are less sure, since its structures and spins are r²SCAN's, and a hybrid too can misplace such a shell.", "An electron that might trap itself beside it wasn't sought. This Hf has no valence electron left to give once the defect's charge is 0, so at +2 the further holes are on the host's atoms, some of which may have formed a new bond. Only the nearest neighbours are listed, so longer bonds may be left out.", "The remaining notes are on the crystal's structure and ground state.", "The gap in r²SCAN is typically 20 to 30% too narrow, by our tests."], "caution": "Some of these results are doubtful; see the notes after them.", "values": {"host_band_gap_eV": 5.91, "stable_charges": null, "transition_levels": [{"charges": "+2/0", "above_valence_band_eV": null, "below_conduction_band_eV": null}]}, "structure": {"cell": {"a": 7.137, "b": 7.146, "c": 7.276, "alpha": 119.25, "beta": 119.16, "gamma": 90.33}, "sites": [["Hf", "1a", 0, 0, 0], ["Hf", "1a", 0.0167, 0.0165, 0.4999], ["Hf", "1a", 0.0326, 0.5323, 0.5653], ["Hf", "1a", 0.0493, 0.5493, 0.065], ["Hf", "1a", 0.4997, 0.4991, 0.0001], ["Hf", "1a", 0.5324, 0.0313, 0.5646], ["Hf", "1a", 0.5497, 0.0486, 0.0646], ["Zr", "1a", 0.5174, 0.5161, 0.5013], ["O", "1a", 0.0004, 0.8604, 0.6645], ["O", "1a", 0.1216, 0.3709, 0.7642], ["O", "1a", 0.1782, 0.928, 0.3012], ["O", "1a", 0.1861, 0.5481, 0.398], ["O", "1a", 0.3207, 0.1787, 0.1639], ["O", "1a", 0.3693, 0.7268, 0.8975], ["O", "1a", 0.389, 0.1384, 0.8005], ["O", "1a", 0.4096, 0.6602, 0.2634], ["O", "1a", 0.5011, 0.359, 0.6654], ["O", "1a", 0.6224, 0.8726, 0.7653], ["O", "1a", 0.6784, 0.4272, 0.2992], ["O", "1a", 0.6877, 0.0481, 0.3991], ["O", "1a", 0.8202, 0.6811, 0.1643], ["O", "1a", 0.8688, 0.2279, 0.8988], ["O", "1a", 0.8918, 0.6402, 0.802], ["O", "1a", 0.9104, 0.1598, 0.2646]], "relaxed_in": "r²SCAN", "starting_structure": "an ordered model of a disordered alloy, made by putting other elements into a structure from the Materials Project or the Crystallography Open Database and relaxing it with the learned potential PET-OMat"}, "ground_state": {"method": "r²SCAN", "program": "our DFT code", "energy_above_hull_meV_per_atom": 20, "magnetic_order": "none"}, "notes_on_the_results": {"notes": ["VASP then ran HSE06 on three of the defect's structures and on the perfect cell, with the atoms held. Those are the states that were stable in r²SCAN or might become so, and the hybrid hasn't tested any other charge. The valence-band top is the perfect cell's highest level, moved by r²SCAN's step from its k-point to the true top, and the gap of 5.9 eV is HSE06's by our DFT code. These values leave out spin–orbit coupling, which narrows the ground state's gap by 0.04 eV.", "The study in r²SCAN has these doubts. A hole traps itself beside it by 0.56 eV, and in the perfect crystal by 0.54 eV, so the defect hardly binds it, and the energy and levels at a charge of +1 aren't counted. Whether a charge more positive than 0 is stable isn't known, since that turns on an energy that this method can't give. The hybrid ran only on its structures, so a level beside a charge of +1 isn't settled here either.", "As the Fermi level rises through the gap, the defect's charge seems to go from +2 to 0. (+2/0) isn't settled, and came out 0.57 eV above the valence-band top and 5.33 eV below the conduction-band bottom. It takes more than one electron at once (negative U), and there the charge +1 lies 0.26 eV higher. No negative state was found to be stable in the gap.", "Counting from the valence-band top, the study from r²SCAN's energies, in the same gap, has (+2/+1) unsettled at 0.31 eV; (+1/0) at 0.56 eV. That study's energy at a charge of +1 isn't plain r²SCAN's, whose self-interaction tends to spread a carrier. The trapped hole's energy is taken from its orbital, as calculated in the same structure without that carrier. Not all of that study's levels are settled.", "At a charge of 0, it has 7 O at 2.03 to 2.26 Å, where Zr had 7 O at 2.04 to 2.26 Å. At a charge of +2, it has 7 O at 1.99 to 2.29 Å, where Zr had 7 O at 2.04 to 2.26 Å, and lies 0.3 Å off the site, and one O atom has moved 0.9 Å off its site.", "At a charge of +2, HSE06 leaves a force of 1.1 eV/Å, net of any in the perfect cell, on an atom, so that state might gain up to some tenths of an eV by relaxing. With self-interaction taken out, the study in r²SCAN traps a hole 0.56 eV from the valence-band top, at a charge of +1. Methods can differ by half an eV or more on such a carrier, even on one structure.", "HSE06 often makes so wide a gap too narrow, by a few tenths of an eV or, in the widest, by over 2 eV, so levels may lie further from one edge or both than is given, and one just inside the true gap may be missed."]}, "run_times": {"this_property": ["Our DFT code, r²SCAN single point (24 atoms, 48 k-points): 9 s on 16 vCPUs (AMD EPYC).", "Our DFT code, HSE06 single point with band energies (24 atoms, 3×3×3 k-mesh, bands at 3 k-points): 2.9 min on 16 vCPUs (AMD EPYC).", "Our DFT code, r²SCAN single point with band energies (24 atoms, 4×4×4 k-mesh, bands at 4 k-points): 17 s on 16 vCPUs (AMD EPYC).", "Our DFT code, r²SCAN DFPT Γ-point phonons, permittivity and Born charges with their ground state (24 atoms, 48 k-points, 48-point k-mesh for the density and further k-points of its own for the field's response): 2.4 min on 16 vCPUs (AMD EPYC).", "pydefect, finite-size charge corrections, 21 runs: 2 to 4 s each on 4 vCPUs, summing to 47 s.", "Its runs, timed or not, include those on the perfect crystal, and the semilocal search for the defect's structures."]}}